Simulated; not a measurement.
{"formula": "Ba4AgSb3O12", "space_group": "Im-3m", "property": "electric field gradients and quadrupole couplings", "method": {"name": "r²SCAN", "program": "dft", "known_error": "In our tests on 74 crystals, 83 quadrupole couplings of various elements lay typically 10% from the measured ones, and within 25% four times in five, though small ones can be far off."}, "notes": ["The gradients are for atoms at rest. Vzz is the tensor's principal value of largest size. A coupling is the size of eQVzz/h, for the isotope's tabulated quadrupole moment Q (Stone, IAEA, INDC(NDS)-0833, 2021). A site's number counts its element's sites in the structure's order.", "Spin–orbit coupling is left out, which can move the gradients at and beside Sb. In our tests it moved some heavy elements' by next to nothing, and Bi's in Bi₂Se₃ by over half.", "The remaining notes are on the crystal's structure and ground state.", "r²SCAN puts Cu's and Ag's filled d levels too high, so such a compound's gap is typically 0.8 to 1.5 eV too narrow, and can close."], "values": {"sites": {"Ag": {"Vzz_1e21_V_per_m2": 0.0}, "Ba": {"Vzz_1e21_V_per_m2": 0.24, "asymmetry": 0.0, "isotope": "137Ba", "quadrupole_coupling_size_MHz": 1.39, "highest_NQR_line_MHz": 0.695}, "Sb": {"Vzz_1e21_V_per_m2": -31.0, "asymmetry": 0.0, "Vzz_axis": "along ⟨100⟩ (towards a neighbouring O)", "isotope": "121Sb", "quadrupole_coupling_size_MHz": 407, "highest_NQR_line_MHz": 122}, "O1": {"Vzz_1e21_V_per_m2": 11.6, "asymmetry": 0.0, "isotope": "17O", "quadrupole_coupling_size_MHz": 7.17, "highest_NQR_line_MHz": 2.15}, "O2": {"Vzz_1e21_V_per_m2": 12.6, "asymmetry": 0.0, "isotope": "17O", "quadrupole_coupling_size_MHz": 7.79, "highest_NQR_line_MHz": 2.34}}}, "structure": {"cell": {"a": 8.362}, "sites": [["Ag", "2a", 0, 0, 0], ["Ba", "8c", 0.25, 0.25, 0.25], ["Sb", "6b", 0, 0.5, 0.5], ["O", "12d", 0.25, 0, 0.5], ["O", "12e", 0.2739, 0, 0]], "relaxed_in": "r²SCAN", "starting_structure": "a calculated one from the Alexandria database"}, "ground_state": {"method": "r²SCAN", "program": "dft", "energy_above_hull_meV_per_atom": 0, "magnetic_order": "none"}, "notes_on_the_results": {"notes": ["Among the atoms of Sb, Vzz lies along 3 different directions.", "By Löwdin's projections, Sb's p orbital along the axis of Vzz holds 0.60 electrons, and the two across it 0.59 each on average. These counts move charge from anions to cations, so they compare only between sites with like neighbours, and to about 0.03 electron. In our tests an imbalance of under 0.2 electron followed the gradient poorly."]}, "run_times": {"this_property": ["r²SCAN single point with electric field gradients (20 atoms, 5×5×5 k-mesh): 9 s on 4 vCPUs (AMD EPYC).", "r²SCAN single point (20 atoms, 5×5×5 k-mesh): 12 s on 4 vCPUs (AMD EPYC).", "Together these used 84 vCPU-seconds."]}}